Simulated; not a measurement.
{"material": "P6/mmm YSi₂(10-10) on P6/mmm SrAg₅(0001)", "family": "joints between two conductors", "design": {"substrate": "SrAg5", "film": "YSi2 P6/mmm", "fit": 1}, "method": "One abrupt interface between two stoichiometric slabs in vacuum, at 0 K, with the film strained to the substrate. Each crystal was relaxed beforehand in r²SCAN+rVV10 in VASP. The learned potential PET-MAD ranked its faces and endings, and with D3 chose the arrangement, and but for a ferromagnet set the film's thinning and inner displacements and each slab's far face, which DFT holds as they are. r²SCAN+rVV10 in our DFT code (PAW, 480 eV, dipole correction) relaxed up to 6 Å on each side of the interface, and the same atoms of each slab alone, for up to three pairs of endings. The values are those of the pair with the highest work of separation less what its two cuts cost in the potential.", "check_against_measurements": {"summary": "The works were compared with published values for 30 pairs. The 6 pairs of solid elements, whose values rest on estimated surface energies, were 0.27 J/m² off (root mean square), but the 24 of a metal on a carbide, nitride or boride, mostly measured as liquid drops and then raised by 28% (the median by which the solid metals' calculated surface energies exceed their liquids' measured surface tensions), were 1.3 J/m² too high on average, and their differences hardly beat predicting none (1.15 against 1.26 J/m²). The work functions of 41 faces, nearly all of elements, were 0.31 eV off, and 0.11 eV too low on average. Works between other compounds, and the distance, are unchecked. About a fifth of the library was added after this comparison: most of its magnets, ordered alloys and semimetals, every crystal of over 24 atoms, and those with Pr, Nd or a noble gas.", "properties": {"work of separation": {"bar": "missed, with an error in a change of 1.18 J/m², against a bar of 0.45 and 1.44 for predicting no change", "least_change_taken_as_resolved": "1.45 J/m²"}, "contact potential": {"bar": "missed, with an error in a change of 0.41 eV, against a bar of 0.30 and 0.82 for predicting no change", "least_change_taken_as_resolved": "0.45 eV"}}}, "known_limit": "Where a line on other endings gives only their values, their warnings weren't printed. Such an ending may have a field, charge in its bands, next to no gap or rearranged atoms, as about half of those in a test of junctions did.", "warnings": ["Nothing tests whether the two crystals would react, or whether this interface could be grown. Other faces, endings or oxygen contents can give very different values."], "caution": "Some of these results are doubtful; see the notes after them.", "substrate": {"formula": "SrAg5", "space_group": "P6/mmm", "lattice_lengths_A": [5.697, 5.697, 4.548], "face": "(0001)", "cells_in_the_ending": 1, "outer_planes_before_relaxing": "Ag₃, SrAg₂ at 2.3 Å", "bare_work_function_eV": 4.18}, "film": {"formula": "YSi2", "space_group": "P6/mmm", "lattice_lengths_A": [4.067, 4.067, 3.975], "face": "(10-10)", "cells_in_the_ending": 1, "outer_planes_before_relaxing": "Si, Y at 1.2 Å, Si at 2.3 Å", "bare_work_function_eV": 4.68}, "fit": "5 cells of YSi₂(10-10) on 3 of SrAg₅(0001), with [1-213] along [11-20], in 84.3 Å² and 114 atoms; the film is strained by +4.4% and −0.1% in the plane and −1.7% along its normal", "values": {"work_of_separation_J_per_m2": 2.03, "shortest_distance_across_A": 2.47, "contact_potential_eV": 0.5}, "standard_errors": {}, "definitions": {"work_of_separation_J_per_m2": "The energy to part the interface into two relaxed slabs, with the film still strained.", "shortest_distance_across_A": "The shortest distance between an atom of the substrate and one of the film.", "contact_potential_eV": "The film's work function less the substrate's, on the bare faces that join."}, "search": ["the learned potential PET-MAD, with D3's dispersion, relaxed 32 placings of 2 pairs of endings, and has a work of separation of 2.11 J/m² for this one", "SrAg₅ ends, before relaxing and in one cell of its face, in Ag₃, SrAg₂ at 2.3 Å", "YSi₂ ends, before relaxing and in one cell of its face, in Si, Y at 1.2 Å, Si at 2.3 Å"], "other_endings": ["in the same DFT with SrAg₅ ending in SrAg₂, Ag₃ at 2.3 Å, which ranks 0.09 J/m² behind: contact potential +0.98 eV and work of separation 1.94 J/m²"], "bonding": "shortest distance across 2.47 Å (Si–Ag, the film's atom first); contacts within 1.17 times their covalent radii and 0.7 Å of both atoms' shortest: Si–Ag 21.3 per nm² at 2.47–2.68 Å, Y–Ag 8.3 per nm² at 3.09–3.24 Å", "structure": {"cell_A": [[5.697, 0.0, 0.0], [-2.848, 14.801, 0.0], [0.0, 0.0, 40.32]], "symbols": "Sr Ag Ag Ag Ag Ag Sr Ag Ag Ag Ag Ag Sr Ag Ag Ag Ag Ag Sr Ag Ag Ag Ag Ag Sr Ag Ag Ag Ag Ag Sr Ag Ag Ag Ag Ag Sr Ag Ag Ag Ag Ag Sr Ag Ag Ag Ag Ag Sr Ag Ag Ag Ag Ag Si Y Si Si Y Si Si Y Si Si Y Si Si Y Si Si Y Si Si Y Si Si Y Si Si Y Si Si Y Si Si Y Si Si Y Si Si Y Si Si Y Si Si Y Si Si Y Si Si Y Si Si Y Si Si Y Si Si Y Si", "substrate_atoms": 54, "positions_from_the_learned_potential_A": [[0.0, 0.0, 7.63], [-0.0, 3.29, 7.39], [2.85, 1.65, 7.4], [4.27, 2.47, 9.71], [-0.0, 4.93, 9.7], [1.42, 2.47, 9.7], [0.0, 0.0, 11.99], [-0.0, 3.29, 11.99], [2.85, 1.64, 11.99], [4.28, 2.46, 14.24], [0.0, 4.92, 14.26], [1.45, 2.47, 14.28], [-2.79, 14.72, 16.13], [-0.02, 3.15, 16.57], [2.96, 1.79, 16.65], [4.82, 1.04, 18.86], [4.34, 3.83, 18.9], [1.49, 3.35, 18.85], [2.85, 4.94, 7.63], [2.85, 8.22, 7.39], [0.0, 6.59, 7.4], [1.42, 7.4, 9.71], [2.85, 9.86, 9.7], [-1.42, 7.4, 9.7], [2.85, 4.93, 11.99], [2.85, 8.22, 11.99], [-0.0, 6.58, 11.99], [1.43, 7.41, 14.24], [2.84, 9.86, 14.32], [-1.42, 7.43, 14.31], [2.87, 4.98, 16.2], [2.71, 8.21, 16.65], [0.09, 6.57, 16.53], [1.61, 6.92, 18.88], [2.27, 9.99, 18.84], [-1.26, 6.73, 18.84], [0.0, 9.87, 7.63], [-0.0, 13.16, 7.39], [2.85, 11.52, 7.4], [-1.42, 12.33, 9.71], [-0.0, 14.8, 9.7], [1.42, 12.33, 9.7], [-0.0, 9.87, 11.99], [-0.0, 13.16, 11.99], [2.85, 11.51, 11.99], [-1.43, 12.3, 14.31], [2.86, 0.01, 14.26], [1.39, 12.31, 14.26], [-0.24, 9.85, 16.86], [0.02, 13.25, 16.59], [2.68, 11.52, 16.59], [-1.4, 12.32, 18.83], [2.03, 0.39, 18.83], [1.46, 12.82, 18.9], [1.68, 3.78, 32.93], [4.53, 3.78, 31.85], [-1.16, 6.74, 30.66], [0.26, 5.25, 29.49], [3.11, 5.26, 28.29], [0.26, 5.25, 27.18], [1.68, 3.77, 26.06], [4.53, 3.79, 24.92], [-1.16, 6.7, 23.73], [0.23, 5.25, 22.52], [3.07, 5.25, 21.44], [0.29, 5.22, 20.2], [1.68, 9.7, 32.93], [-1.17, 9.7, 31.85], [-1.16, 12.66, 30.66], [0.26, 11.17, 29.49], [3.11, 11.18, 28.29], [0.26, 11.18, 27.18], [1.68, 9.7, 26.06], [-1.16, 9.69, 24.92], [-1.13, 12.61, 23.74], [0.29, 11.16, 22.52], [3.13, 11.16, 21.54], [0.22, 10.97, 20.21], [-1.17, 6.74, 32.93], [1.68, 6.74, 31.85], [1.69, 9.7, 30.66], [3.11, 8.21, 29.49], [0.26, 8.22, 28.29], [3.11, 8.21, 27.18], [-1.17, 6.74, 26.06], [1.67, 6.73, 24.91], [1.67, 9.69, 23.74], [3.11, 8.2, 22.62], [0.28, 8.21, 21.48], [3.22, 8.28, 20.34], [4.52, 0.82, 32.93], [1.68, 0.82, 31.85], [1.69, 3.78, 30.66], [3.11, 2.29, 29.49], [0.26, 2.29, 28.29], [3.11, 2.29, 27.18], [4.53, 0.81, 26.06], [1.68, 0.81, 24.93], [1.66, 3.82, 23.74], [3.11, 2.31, 22.68], [0.27, 2.26, 21.56], [3.1, 2.19, 20.4], [-1.17, 12.66, 32.93], [1.68, 12.66, 31.85], [4.54, 0.82, 30.66], [-2.59, 14.13, 29.49], [0.26, 14.14, 28.29], [-2.59, 14.14, 27.18], [-1.17, 12.66, 26.06], [1.69, 12.63, 24.91], [4.55, 0.77, 23.75], [-2.54, 14.11, 22.6], [0.29, 14.09, 21.54], [-2.56, 14.09, 20.29]], "relaxed_positions_A": [[0.0, 0.0, 7.63], [-0.0, 3.29, 7.39], [2.85, 1.65, 7.4], [4.27, 2.47, 9.71], [-0.0, 4.93, 9.7], [1.42, 2.47, 9.7], [0.0, 0.0, 11.99], [0.0, 3.29, 11.99], [2.85, 1.64, 11.99], [4.29, 2.46, 14.25], [0.02, 4.92, 14.27], [1.46, 2.47, 14.28], [-2.78, 14.72, 16.12], [0.01, 3.11, 16.58], [2.96, 1.76, 16.66], [4.73, 0.97, 18.87], [4.39, 3.79, 18.93], [1.53, 3.42, 18.85], [2.85, 4.94, 7.63], [2.85, 8.22, 7.39], [0.0, 6.59, 7.4], [1.42, 7.4, 9.71], [2.85, 9.86, 9.7], [-1.42, 7.4, 9.7], [2.85, 4.93, 11.99], [2.85, 8.22, 11.99], [0.0, 6.58, 11.99], [1.43, 7.42, 14.23], [2.84, 9.86, 14.32], [-1.42, 7.43, 14.3], [2.89, 4.98, 16.21], [2.72, 8.21, 16.63], [0.11, 6.63, 16.52], [1.61, 6.95, 18.88], [2.27, 9.99, 18.85], [-1.26, 6.7, 18.83], [0.0, 9.87, 7.63], [-0.0, 13.16, 7.39], [2.85, 11.52, 7.4], [-1.42, 12.33, 9.71], [-0.0, 14.8, 9.7], [1.42, 12.33, 9.7], [0.0, 9.87, 11.99], [0.0, 13.16, 11.99], [2.85, 11.51, 11.99], [-1.42, 12.3, 14.31], [2.88, 0.02, 14.26], [1.39, 12.31, 14.27], [-0.24, 9.86, 16.88], [0.03, 13.28, 16.59], [2.7, 11.51, 16.59], [-1.4, 12.35, 18.82], [1.91, 0.47, 18.87], [1.47, 12.77, 18.9], [1.67, 3.77, 32.91], [4.53, 3.76, 31.83], [-1.16, 6.72, 30.63], [0.26, 5.23, 29.47], [3.1, 5.24, 28.27], [0.26, 5.24, 27.16], [1.68, 3.76, 26.04], [4.53, 3.76, 24.92], [-1.15, 6.7, 23.72], [0.24, 5.23, 22.53], [3.08, 5.23, 21.49], [0.31, 5.24, 20.22], [1.67, 9.69, 32.91], [-1.17, 9.68, 31.83], [-1.16, 12.64, 30.63], [0.26, 11.15, 29.47], [3.1, 11.16, 28.27], [0.26, 11.16, 27.16], [1.68, 9.68, 26.04], [-1.16, 9.67, 24.91], [-1.14, 12.6, 23.73], [0.28, 11.14, 22.55], [3.11, 11.16, 21.58], [0.2, 10.98, 20.24], [-1.18, 6.73, 32.91], [1.68, 6.72, 31.83], [1.69, 9.68, 30.63], [3.1, 8.19, 29.47], [0.25, 8.2, 28.27], [3.1, 8.2, 27.16], [-1.17, 6.72, 26.04], [1.68, 6.71, 24.91], [1.68, 9.67, 23.73], [3.11, 8.18, 22.62], [0.29, 8.2, 21.53], [3.26, 8.28, 20.34], [4.52, 0.81, 32.91], [1.68, 0.8, 31.83], [1.69, 3.76, 30.63], [3.1, 2.27, 29.47], [0.25, 2.28, 28.27], [3.1, 2.28, 27.16], [4.53, 0.8, 26.04], [1.68, 0.8, 24.93], [1.66, 3.8, 23.73], [3.1, 2.29, 22.68], [0.26, 2.24, 21.59], [3.09, 2.21, 20.41], [-1.18, 12.65, 32.91], [1.68, 12.64, 31.83], [4.54, 0.8, 30.63], [-2.59, 14.11, 29.47], [0.25, 14.12, 28.27], [-2.59, 14.12, 27.16], [-1.17, 12.64, 26.04], [1.69, 12.62, 24.91], [4.53, 0.78, 23.74], [-2.57, 14.1, 22.62], [0.27, 14.08, 21.57], [-2.6, 14.07, 20.33]], "largest_force_eV_per_A": 0.032}, "notes_on_the_results": {"warnings": ["The interface has rearranged, moving an atom of Ag in SrAg₅ by 1.7 Å. The work includes that, and another search could end elsewhere."]}, "run_times": ["structure search with the learned potential PET-MAD and D3 (114 atoms): 224 s on 16 vCPUs (AMD EPYC).", "r²SCAN+rVV10 relaxation of a slab in our DFT code, 5 runs (54 to 114 atoms): 27 to 671 s each on 16 vCPUs (AMD EPYC, Intel Xeon).", "r²SCAN+rVV10 single point of a slab in our DFT code, 5 runs (54 to 114 atoms): 28 to 334 s each on 16 vCPUs (AMD EPYC, Intel Xeon)."]}